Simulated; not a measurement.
{"formula": "LiHo3Ge2O8F2", "space_group": "C2/c", "property": "point defect", "of": {"defect": "Ge vacancy"}, "method": {"name": "r²SCAN supercell at one k-point, searched from several starting structures in PBEsol, corrected for its size, and set against HSE06's band edges", "program": "VASP 6.6.1, with our DFT code for the band edges and the permittivity, and pydefect 0.10.1 for the correction"}, "notes": ["Charges from +4 to −4 were calculated, in a supercell of 96 atoms whose images lie 11.6 Å apart. There, at one mean-value k-point, away from Γ, VASP relaxed 73 defect structures with PBEsol, and then, with r²SCAN, the best at each charge that the defect held. A relaxation stops, often at its first step in the second functional, once it is predicted to gain under 4 meV more in the first or 8 meV in the second, and that gain is counted. One that runs out of steps may have up to 50 meV left. The size correction (after Kumagai and Oba) uses a static permittivity of 11.4 to 16.5 by axis.", "Only the nearest neighbours are listed, so longer bonds may be left out.", "The remaining notes are on the crystal's structure and ground state.", "Ho is calculated as trivalent, with its 4f electrons held in the core, so their moment and levels are left out. Its PAW file is pslibrary's, regenerated with an added f projector that was set by agreement with VASP.", "The gap in r²SCAN is usually too narrow, but the 4f levels that are left out, above all Pr's and Tb's, can really lie inside a wide gap, and make the real one narrower still."], "caution": "Some of these results are doubtful; see the notes after them.", "values": {"stable_charges": null, "transition_levels": null, "formation_energy_with_fermi_level_at_valence_band_top_eV": null, "formation_energy_with_fermi_level_in_mid_gap_eV": null}, "structure": {"cell": {"a": 17.533, "b": 5.04, "c": 11.574, "beta": 130.71}, "sites": [["Li", "4c", 0.25, 0.25, 0], ["Ho", "4e", 0, 0.7104, 0.25], ["Ho", "8f", 0.1212, 0.2939, 0.1496], ["Ge", "8f", 0.1455, 0.2645, 0.4901], ["O", "8f", 0.0329, 0.4229, 0.4283], ["O", "8f", 0.1321, 0.0796, 0.9756], ["O", "8f", 0.1556, 0.4313, 0.3665], ["O", "8f", 0.2285, 0.4055, 0.6712], ["F", "8f", 0.0701, 0.0929, 0.6676]], "relaxed_in": "r²SCAN", "starting_structure": "a measured one from the Crystallography Open Database"}, "ground_state": {"method": "r²SCAN", "program": "our DFT code", "energy_above_hull_meV_per_atom": 7, "magnetic_order_without_4f_moments": "none"}, "notes_on_the_results": {"notes": ["The band edges are HSE06's, by our DFT code, 6.2 eV apart. Aligned by the mean electrostatic potential, HSE06's valence-band top lies 0.78 eV below r²SCAN's, and its conduction-band bottom 0.32 eV above r²SCAN's, whose gap is 5.08 eV with the supercell's settings. The 4f electrons of Ho are held in the core, so any band edge, level or trapping that they would bring is left out. Unless it is said below, a deep level stays put while those edges move, so its depth changes by that edge's shift.", "The defect's levels aren't settled, since at a charge of +4 and +2 a run didn't finish or didn't settle.", "The study goes on without counting those runs of the defect, so none of the numbers below is settled. As the Fermi level rises through the gap, the defect's charge goes from +3 to +2, then +1, then 0, then −1, then −2, then −3, then −4. (+3/+2) lies 0.77 eV above the valence-band top and 5.41 eV below the conduction-band bottom. (+2/+1) lies 1.76 eV above the valence-band top and 4.42 eV below the conduction-band bottom. (+1/0) lies 2.25 eV above the valence-band top and 3.93 eV below the conduction-band bottom. (0/−1) lies 2.47 eV above the valence-band top and 3.71 eV below the conduction-band bottom. (−1/−2) lies 2.88 eV above the valence-band top and 3.30 eV below the conduction-band bottom. (−2/−3) lies 3.35 eV above the valence-band top and 2.83 eV below the conduction-band bottom. (−3/−4) lies 3.37 eV above the valence-band top and 2.81 eV below the conduction-band bottom.", "At a charge of −4, its 4 nearest O (at first 1.74 to 1.79 Å away) move about 0.3 Å outwards. At a charge of −3, with one unpaired electron and 79% of the atoms' spin on one O, its 4 nearest O (at first 1.74 to 1.79 Å away) move about 0.3 Å outwards. At a charge of −2, one O atom nearby moves 2.1 Å, into the empty site, and then has 1 O at 1.46 Å. At a charge of −1, with one unpaired electron and 88% of the atoms' spin on two O, one O atom nearby moves 2.1 Å, into the empty site, and then has 1 O at 1.33 Å. At a charge of 0, one O atom nearby moves 2.0 Å, into the empty site, and then has 2 O at 1.45 Å.", "Formation energy, not settled: 4.72 eV with the Fermi level in mid-gap (0.77 eV at the valence-band top and −7.10 eV at the conduction-band bottom), under the conditions of growth that favour the defect most, with a chemical potential, counted from the element at 0 K, of −3.80 eV for Ge, in equilibrium with O₂ gas at 1000 K and 1 bar, solid LiF from the Materials Project, solid HoOF from the Materials Project, solid Ho₂Ge₂O₇ from the Materials Project and solid LiHoGeO₄ (structure by analogy). Under the conditions that favour it least, it costs 3.80 eV more. Where the energy is below zero, the defect would form until it had moved the Fermi level. These energies put the crystal 7 meV per atom above its competing phases of other formulas, which is within the functional's error, so it is taken as level with them, which narrows the chemical potentials' range or fixes them.", "At a charge of −1 the defect can capture an electron from the conduction-band bottom, which frees 3.30 eV. Its luminescence isn't settled, since its levels aren't, so these numbers are only for information. The atoms then move, by 4.3 amu^½ Å in mass-weighted distance, and give 1.66 eV to phonons, so the emission peaks at 1.64 eV. Of that relaxation, 0.44 eV is the correction for the cell's size, mostly for the ions' polarisation beyond it. The motion and its forces are only those within the cell. By the forces that set off that motion, the phonons' mean energy is 89 meV, and so the Huang–Rhys factor is 19. That makes the band 0.91 eV wide at half its height in the cold, and 0.94 eV at 300 K. The two states' parabolas cross 0.40 eV up, which is the classical barrier to capture without light. Any error in HSE06's gap passes into these energies.", "At a charge of +4, +2, +1, 0 and −2 at least one starting structure didn't settle, or rearranged the whole cell, and is left out. At a charge of −2 or above, the vacancy's holes can bond the anions around it in many ways. So further starting structures brought those anions together, or moved one towards the empty site. The most promising new structures, if any, were also relaxed in r²SCAN, and count where it finds them clearly lower. A still lower one isn't ruled out."], "on_the_method": {"known_error": "This sort of defect wasn't checked systematically, but donors' levels deeper than 0.1 eV were 0.4 eV from measured ones on average, and anion vacancies' 0.6 eV; formation energies were 0.5 eV off for Schottky and Frenkel pairs, nearly all in halides, and a like calculation of neutral oxygen vacancies was 0.8 eV off."}}, "run_times": {"this_property": ["Our DFT code, r²SCAN single point (32 atoms, 24 k-points): 35 s on 4 vCPUs (Intel Xeon).", "Our DFT code, HSE06 single point (32 atoms, 24 k-points): 2.0 min on 16 vCPUs (AMD EPYC).", "Our DFT code, r²SCAN single point with band energies (32 atoms, 72 k-points, bands at 4 k-points): 17 s on 16 vCPUs (Intel Xeon).", "Our DFT code, r²SCAN DFPT Γ-point phonons, permittivity and Born charges with their ground state (32 atoms, 24 k-points, 24-point k-mesh for the field's response in a reduced basis): 26 min on 16 vCPUs (Intel Xeon).", "pydefect, finite-size charge corrections, 67 runs: 1 to 4 s each on 4 vCPUs, summing to 2.7 min.", "Its runs, timed or not, include those on the perfect crystal, and any on an element, but not those behind its hull of competing phases."]}}